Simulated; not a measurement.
{"formula": "Mg3As2", "space_group": "P-3m1", "property": "band gap", "method": {"name": "HSE06, without phonons or spin–orbit coupling, but for the values that name the coupling", "program": "dft", "known_error": "In our tests on 150 semiconductors to which it gave 1 to 4 eV, HSE06 missed the measured gap by 0.3 eV on average, and was up to about 1 eV too narrow in ionic ones."}, "notes": ["The remaining notes are on the crystal's structure and ground state.", "A real form can lie above another if it is made at high pressure or temperature. DFT can also misrank two forms, as r²SCAN puts rutile above anatase, and hcp Co above bcc."], "caution": "The crystal's structure or ground state is in some doubt; see the notes after the results.", "values": {"band_gap_eV": 1.54, "gap_type": "indirect", "valence_top_at": "Γ", "conduction_bottom_at": "K", "least_direct_gap_eV": 1.73, "least_direct_gap_at": "Γ", "band_gap_with_spin_orbit_eV": 1.51}, "measured": ["Measured on Mg3As2 (cubic, Ia-3): band gap 2.6 eV."], "structure": {"cell": {"a": 4.261, "c": 6.734}, "sites": [["Mg", "1a", 0, 0, 0], ["Mg", "2d", "1/3", "2/3", 0.3579], ["As", "2d", "1/3", "2/3", 0.7669]], "relaxed_in": "r²SCAN", "starting_structure": "a calculated one from the Materials Project"}, "ground_state": {"method": "r²SCAN", "program": "dft", "energy_above_hull_meV_per_atom": 31, "band_gap_eV": 1.42, "magnetic_order": "none"}, "notes_on_the_results": {"notes": ["The gap with spin–orbit coupling is HSE06's, less the 0.03 eV that the coupling takes from the gap in r²SCAN on this structure.", "The remaining notes are on the crystal's structure and ground state.", "The crystal lies 31 meV per atom above another structure of this formula, a measured one (COD 1011347) in space group Ia-3."]}, "run_times": {"this_property": ["HSE06 single point with band energies (5 atoms, 196 k-points, bands at 4 k-points): 17 s on 16 vCPUs (Intel Xeon).", "r²SCAN+SOC single point with band energies (5 atoms, 108 k-points, with a search for the band edges over many further k-points): 5 s on 16 vCPUs (AMD EPYC).", "Together these used 5.9 vCPU-minutes.", "Of these, the runs added for a study of the band edges with spin–orbit coupling (methods run: r²SCAN+SOC) used 80 vCPU-seconds.", "A calculation may also rest on runs that weren't added for it."]}}